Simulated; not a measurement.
{"formula": "Sr2AuP", "space_group": "R3m", "property": "band gap", "method": {"name": "HSE06, without phonons or spin–orbit coupling, but for the values that name the coupling", "program": "dft", "known_error": "In our tests on 27 semiconductors to which it gave under 1 eV, HSE06 missed the measured gap by 0.2 eV on average."}, "notes": ["The change that spin–orbit coupling makes to the gap is from HSE06 made self-consistent with it.", "In our tests on 16 gaps under 4 eV, HSE06 with the coupling was 0.2 eV narrower than measured on average, and it can be 1 eV narrower in an ionic crystal.", "Coordinates of k are in the reciprocal axes of the conventional cell."], "values": {"band_gap_eV": 0.84, "gap_type": "indirect", "valence_top_at": "Γ", "conduction_bottom_at": "zone-boundary point k = (0, 0.5, 1)", "least_direct_gap_eV": 0.97, "least_direct_gap_at": "zone-boundary point k = (0, 0.5, 1)", "band_gap_with_spin_orbit_eV": 0.78, "least_direct_gap_with_spin_orbit_eV": 0.93}, "structure": {"cell": {"a": 4.412, "c": 22.196}, "sites": [["Sr", "3a", 0, 0, 0], ["Sr", "3a", 0, 0, 0.1923], ["Au", "3a", 0, 0, 0.4302], ["P", "3a", 0, 0, 0.5953]], "relaxed_in": "r²SCAN+rVV10", "starting_structure": "a calculated one from the Alexandria database"}, "ground_state": {"method": "r²SCAN+rVV10", "program": "dft", "energy_above_hull_meV_per_atom": 128, "band_gap_eV": 0.51, "band_gap_with_spin_orbit_eV": 0.45, "magnetic_order": "none"}, "notes_on_the_results": {"notes": ["The remaining notes are on the crystal's structure and ground state.", "Another structure of this formula, one from Alexandria in space group P2_1/m, lies 91 meV per atom below the crystal."]}, "run_times": {"this_property": ["HSE06 single point with band energies (4 atoms, 108 k-points, bands at 2 k-points): 17 s on 16 vCPUs (Intel Xeon).", "HSE06 single point (4 atoms, 32 k-points): 9 s on 16 vCPUs (Intel Xeon).", "HSE06+SOC single point (4 atoms, 32 k-points): 40 s on 16 vCPUs (Intel Xeon).", "Together these used 18 vCPU-minutes."]}}